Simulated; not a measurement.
{"reaction": "Al(nPr)3 → AlH(nPr)2 + propene", "what": "β-Hydride elimination from nPr in tripropylaluminium, in the gas", "ligands": {"nPr": "propyl"}, "about": "Each species is calculated as one uncharged molecule in vacuum, in its lowest form found, whatever its form in a real solid, liquid or vapour. Molecules are chosen to fill series, and some have never been made.", "series": ["β-Hydride elimination from nPr in M(nPr)3, in the gas", "β-Hydride elimination from X in AlX3, in the gas", "β-Hydride elimination from nPr in Al(nPr)Z2, in the gas"], "method": {"program": "The DFT code, in Gaussian basis sets, with all electrons and scalar relativity (X2C).", "structures": "Shapes, conformers and spins were searched with the learned potential OrbMol-v2. The lowest few of each spin were then relaxed in PBE0-D3(BJ), which also gave the harmonic vibrations. That used x2c-TZVPPall on C and H, and the energies' basis on other atoms.", "energies": "Single points on those structures, each with a search for lower electronic states, in x2c-TZVPPall (quadruple zeta from K on) with added diffuse functions, and with no counterpoise correction. Open shells are unrestricted, and so is a singlet where that lowers it. Each species has the spin that is lowest in ωB97M-V, which is the main method. ωB97M(2) is a double hybrid.", "CCSD(T)": "On restricted Hartree–Fock orbitals, in x2c-TZVPPall, plus MP2's change on going to x2c-QZVPPall with added diffuse functions. Hf to Hg instead have cc-pwCVTZ-PP and cc-pwCVQZ-PP, with core potentials. The valence is correlated, with any shells just under it, and the rest is frozen. It isn't extrapolated to a complete basis.", "thermal_terms": "An ideal gas at 1 bar, of rigid rotors with PBE0-D3(BJ)'s unscaled harmonic vibrations. The entropy of modes under about 100 cm⁻¹ is damped by Grimme's formula. Only one conformer counts, so entropies and free energies of floppy molecules are rough. All the methods share these terms, and the spin–orbit shift.", "charges_and_bond_orders": "Intrinsic charges and spin populations come from the DFT code's own form of intrinsic atomic orbitals, and bond orders are Wiberg–Mayer indices in similar orbitals.", "spin_orbit_coupling": "Only degenerate radicals' first-order lowering is counted, from their PBE0 orbitals, or for a free atom from the DFT code's built-in PBE atom."}, "check_against_measurements": "This kind of step is unchecked, as the check had no such case. On 16 measured enthalpies of reductive elimination (of H2, CH4, SiH4 or a halogen, mostly from groups 13 and 14), ωB97M-V is off by a mean of 11 kJ/mol (3.7%), and passes the marks that were set beforehand.", "check_of_the_search": "Of 139 random reactions that were searched again, with 2.5 times the effort and other random starts, 0 of 263 species and 2 of 32 saddles came out over 4 kJ/mol lower. The largest fall in a barrier was 41 kJ/mol (13%). The reaction enthalpies moved by a mean of 0.1 kJ/mol (0.04%). That leaves out 1 whose repeat hadn't ended.", "products_less_reactants": {"enthalpy_at_298_K_kJ_per_mol": {"ωB97M-V": 114.2, "PBE0-D3(BJ)": 124.3, "r²SCAN-D4": 116.4, "ωB97M(2)": 112.7, "CCSD(T)": 108.8}, "agreement": "The 5 values agree on its sign. They span 16 kJ/mol, or 14% of ωB97M-V's.", "its_parts_kJ_per_mol": {"ωB97M-V electronic energy": 130.8, "spin–orbit shift": 0.0, "PBE0-D3(BJ) zero-point energy": -17.9, "heating to 298 K": 1.3}, "PBE0-D3(BJ)_entropy_at_298_K_J_per_mol_K": 179, "ωB97M-V_Gibbs_energy_at_1_bar_kJ_per_mol": {"298 K": 61, "500 K": 22, "700 K": -17}, "D3(BJ)_dispersion's_part_of_PBE0's_value_kJ_per_mol": 14.3}, "barrier": {"path": "One step, in the reactant's spin, in which a hydrogen moves from the ligand's β carbon to the centre, through a four-membered ring. No other mechanism was searched, and one may be faster.", "search": "It's the lowest found in 48 tries with the learned potential OrbMol-v2, refined in PBE0-D3(BJ). Only the potential's own saddle, which lies close by, was followed downhill to both sides.", "check_against_measurements": "A check on 9 measured activation energies (of β-hydride elimination from alkyls of B, Al and Ga, and of the decay of SiH4, Si2H6 and GeH4) missed its marks, as only 5 gave a saddle in PBE0. With ωB97M-V added for such saddles, 9 of the same cases give one, and ωB97M-V is off by a mean of 10 kJ/mol (6.3%), and most on Si2H6, whose saddle lies under its products. Its changes between like molecules are 83% off, and too few are clear for a verdict.", "from_the_separate_reactants_to_the_saddle_without_tunnelling": {"enthalpy_at_298_K_kJ_per_mol": {"ωB97M-V": 118.3, "PBE0-D3(BJ)": 110.8, "r²SCAN-D4": 97.9, "ωB97M(2)": 120.8, "CCSD(T)": 119.5}, "agreement": "The 5 values agree on its sign. They span 23 kJ/mol, or 19% of ωB97M-V's.", "its_parts_kJ_per_mol": {"ωB97M-V electronic energy": 131.0, "spin–orbit shift": 0.0, "PBE0-D3(BJ) zero-point energy": -11.5, "heating to 298 K": -1.3}, "PBE0-D3(BJ)_entropy_at_298_K_J_per_mol_K": 1, "ωB97M-V_Gibbs_energy_at_1_bar_kJ_per_mol": {"298 K": 118, "500 K": 117, "700 K": 116}, "D3(BJ)_dispersion's_part_of_PBE0's_value_kJ_per_mol": 1.3}, "saddle_in_PBE0-D3(BJ)": {"imaginary_wavenumber_cm⁻¹": 615, "breaking": [{"bond": "C–H", "length_Å": 1.757, "order": 0.26}, {"bond": "Al–C", "length_Å": 2.132, "order": 0.44}], "forming": [{"bond": "Al–H", "length_Å": 1.67, "order": 0.56}], "moving_hydrogen's_intrinsic_charge_e": -0.16, "centre's_intrinsic_charge_e": 0.9, "atoms_Å": "Al 0.000 0.000 0.000; C -3.669 2.002 1.219; C -2.193 1.647 1.122; C -1.904 0.493 0.167; H -4.251 1.145 1.565; H -4.063 2.292 0.242; H -3.846 2.830 1.911; H -1.817 1.400 2.121; H -1.637 2.539 0.810; H -2.461 -0.395 0.490; H -2.297 0.732 -0.830; C -0.329 -0.936 -3.202; C 0.974 -1.292 -2.506; C 0.811 -1.502 -1.002; H -0.200 -0.829 -4.281; H -1.086 -1.706 -3.030; H -0.736 0.007 -2.824; H 1.393 -2.190 -2.975; H 1.704 -0.496 -2.692; H 1.777 -1.749 -0.549; H 0.179 -2.382 -0.826; C 2.873 0.998 1.166; C 1.505 1.519 0.861; C 1.097 1.772 -0.450; H 3.575 1.837 1.130; H 3.191 0.269 0.420; H 2.927 0.538 2.152; H 0.699 0.101 1.513; H 1.020 2.074 1.656; H 0.352 2.535 -0.640; H 1.767 1.519 -1.264"}}, "rates": {"method": "Transition-state theory for this one path, with no tunnelling or recrossing. It's capped where the step or its reverse would outrun the collisions of hard spheres 5 Å across. It's the forward rate alone, in the high-pressure limit, so a small molecule at a reactor's pressure can be far slower, and a surface far faster. The rates aren't checked against measurements, and an error of 10 kJ/mol changes one 8-fold at 300 °C. The methods share their entropies, whose error can be tenfold too, and isn't in the spread.", "200 °C": {"log10_of_the_rate_per_s": {"ωB97M-V": 0.1, "PBE0-D3(BJ)": 0.9, "r²SCAN-D4": 2.3, "ωB97M(2)": -0.2, "CCSD(T)": -0.1}, "spread_across_methods_in_powers_of_ten": 2.5, "in_ωB97M-V": {"set_by": "the saddle", "ΔH_kJ_per_mol": 118, "log10_of_the_prefactor_of_exp(−ΔH/RT)_per_s": 13.1}}, "300 °C": {"log10_of_the_rate_per_s": {"ωB97M-V": 2.4, "PBE0-D3(BJ)": 3.1, "r²SCAN-D4": 4.3, "ωB97M(2)": 2.2, "CCSD(T)": 2.3}, "spread_across_methods_in_powers_of_ten": 2.1, "in_ωB97M-V": {"set_by": "the saddle", "ΔH_kJ_per_mol": 118, "log10_of_the_prefactor_of_exp(−ΔH/RT)_per_s": 13.2}}, "400 °C": {"log10_of_the_rate_per_s": {"ωB97M-V": 4.1, "PBE0-D3(BJ)": 4.7, "r²SCAN-D4": 5.7, "ωB97M(2)": 3.9, "CCSD(T)": 4.0}, "spread_across_methods_in_powers_of_ten": 1.8, "in_ωB97M-V": {"set_by": "the saddle", "ΔH_kJ_per_mol": 118, "log10_of_the_prefactor_of_exp(−ΔH/RT)_per_s": 13.3}}}, "species": [{"species": "Al(nPr)3", "name": "tripropylaluminium", "formula": "C9H21Al", "spin": "singlet", "starts_relaxed": {"by the learned potential": 48, "by DFT, until clearly higher": 2}, "in_PBE0-D3(BJ)": {"bonds_to_the_centre": [{"ligand": "nPr", "count": 3, "distances_Å": {"Al–C": 1.971}, "bond_order": 0.81, "relaxed_force_constant_N_per_m": 212, "ligand's_intrinsic_charge_e": -0.36}], "angles_degrees": {"C–Al–C": [120]}, "centre's_charge_e": {"intrinsic": 1.08, "Bader": 2.27}, "dipole_moment_D": 0.15, "highest_filled_level_eV": -6.85, "orbital_gap_eV": 6.48, "zero_point_energy_kJ_per_mol": 733.2, "entropy_at_298_K_J_per_mol_K": 501, "strongest_harmonic_infrared_bands_[cm⁻¹,km/mol]": [[658, 189], [3024, 200], [3060, 77], [3090, 192], [3115, 108]], "atoms_Å": "Al 0.000 0.000 0.000; C -2.749 -0.048 1.906; C -2.840 0.572 0.521; C -1.531 1.238 0.100; H -2.485 0.704 2.654; H -1.979 -0.828 1.941; H -3.689 -0.509 2.214; H -3.667 1.291 0.508; H -3.111 -0.206 -0.200; H -1.649 1.708 -0.886; H -1.298 2.065 0.783; C 0.463 -2.945 1.510; C 0.664 -2.867 0.006; C -0.266 -1.843 -0.646; H 1.115 -3.688 1.974; H 0.677 -1.983 1.990; H -0.570 -3.208 1.754; H 1.707 -2.606 -0.202; H 0.513 -3.863 -0.426; H -1.311 -2.142 -0.498; H -0.121 -1.844 -1.736; C 1.334 1.078 2.873; C 1.859 1.658 1.570; C 1.814 0.644 0.427; H 1.908 0.196 3.168; H 0.286 0.768 2.776; H 1.381 1.797 3.693; H 1.266 2.540 1.307; H 2.881 2.022 1.729; H 2.236 1.087 -0.485; H 2.467 -0.207 0.659"}}, {"species": "AlH(nPr)2", "name": "hydridodipropylaluminium", "formula": "C6H15Al", "spin": "singlet", "starts_relaxed": {"by the learned potential": 36, "by DFT, until clearly higher": 3}, "in_PBE0-D3(BJ)": {"bonds_to_the_centre": [{"ligand": "H", "count": 1, "distances_Å": {"Al–H": 1.596}, "bond_order": 0.91, "relaxed_force_constant_N_per_m": 200, "ligand's_intrinsic_charge_e": -0.24}, {"ligand": "nPr", "count": 2, "distances_Å": {"Al–C": 1.967}, "bond_order": 0.83, "relaxed_force_constant_N_per_m": 214, "ligand's_intrinsic_charge_e": -0.35}], "angles_degrees": {"C–Al–C": [125], "C–Al–H": [117, 118]}, "centre's_charge_e": {"intrinsic": 0.95, "Bader": 2.25}, "dipole_moment_D": 0.92, "highest_filled_level_eV": -7.05, "orbital_gap_eV": 6.23, "zero_point_energy_kJ_per_mol": 506.0, "entropy_at_298_K_J_per_mol_K": 416, "strongest_harmonic_infrared_bands_[cm⁻¹,km/mol]": [[677, 102], [713, 240], [1872, 289], [3028, 105], [3095, 131]], "atoms_Å": "Al 0.000 0.000 0.000; H -1.404 -0.750 -0.114; C 2.441 1.085 -2.125; C 1.657 2.116 -1.330; C 0.231 1.659 -1.030; H 3.454 1.425 -2.351; H 1.945 0.863 -3.073; H 2.530 0.143 -1.572; H 2.186 2.328 -0.396; H 1.648 3.059 -1.887; H -0.325 1.539 -1.970; H -0.315 2.446 -0.491; C 1.976 1.263 2.481; C 2.494 0.089 1.667; C 1.367 -0.808 1.160; H 1.400 0.916 3.343; H 1.319 1.902 1.881; H 2.787 1.892 2.854; H 3.195 -0.486 2.281; H 3.080 0.467 0.823; H 1.781 -1.664 0.607; H 0.843 -1.263 2.011"}}, {"species": "propene", "name": "propene", "formula": "C3H6", "smiles": "C=CC", "spin": "singlet"}], "run_times": ["search over shapes, conformers and spins, with the learned potential OrbMol-v2, 3 runs (9 to 31 atoms): 18 to 449 s each on 4 vCPUs (AMD EPYC).", "PBE0-D3(BJ) relaxations and vibrations, in the DFT code (31 atoms): 211 s on 16 vCPUs (Intel Xeon).", "single points in four functionals, with PBE0's charges and bond orders, in the DFT code, 2 runs (31 atoms): 120 s each on 16 vCPUs (AMD EPYC).", "PBE0-D3(BJ) relaxations and vibrations, in the DFT code (22 atoms): 200 s on 8 vCPUs (AMD EPYC).", "single points in four functionals, with PBE0's charges and bond orders, in the DFT code (22 atoms): 101 s on 8 vCPUs (AMD EPYC).", "PBE0-D3(BJ) relaxations and vibrations, in the DFT code (9 atoms): 12 s on 4 vCPUs (AMD EPYC).", "single points in four functionals, with PBE0's charges and bond orders, in the DFT code (9 atoms): 27 s on 4 vCPUs (AMD EPYC).", "CCSD(T) in a triple-zeta basis, and MP2 in a quadruple-zeta one, in the DFT code, 2 runs (31 atoms): 35 s each on one H100.", "CCSD(T) in a triple-zeta basis, and MP2 in a quadruple-zeta one, in the DFT code (22 atoms): 364 s on 16 vCPUs (AMD EPYC).", "CCSD(T) in a triple-zeta basis, and MP2 in a quadruple-zeta one, in the DFT code (9 atoms): 7 s on 8 vCPUs (AMD EPYC).", "search for the saddle point, with the learned potential OrbMol-v2 (31 atoms): 1,445 s on 4 vCPUs (AMD EPYC).", "PBE0-D3(BJ) saddle search and vibrations, in the DFT code (31 atoms): 105 s on 16 vCPUs (AMD EPYC)."]}